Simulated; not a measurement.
{"material": "amorphous Ge₂₈Ga₂₅Se₃₃Te₁₄", "family": "selector and phase-change alloys", "design": {"base": "Se", "second": "Ge", "second_percent": 28, "third": "Te", "third_percent": 14, "fourth": "Ga", "fourth_percent": 25}, "nominal_atomic_percent": {"Ga": 25.0, "Ge": 28.0, "Se": 33.0, "Te": 14.0}, "method": "One cell of this glass, which learned potentials quenched from the melt and DFT then relaxed. One cell's values scatter about the glass's. The melts were cooled under a load, which was chosen to bring six trial glasses near their measured densities. So fast a quench leaves more disorder than a real glass has, and the composition may really crystallise or unmix. VASP then calculated the cells in r²SCAN+rVV10 at one k-point, without spin. A cell counts as relaxed if no force is over 0.15 eV/Å. A learned potential proposes how the ions follow a strain or a field, and directions in which it slides are pinned. That can leave one cell's modulus a fifth too high. The moduli are Voigt's averages, an upper bound. Neighbours are counted within 0.4 Å of the sum of their covalent radii but not across four-membered rings, and their means are over the atoms. The mean bond length averages each kind of bond's median. The formation energy is from the elements' crystals and molecules, whose runs had their own cutoff and k-meshes, with no correction. The electrons' responses are plain r²SCAN's. The spectrum is of independent electrons on a finer mesh, with the empty bands raised by HSE06's shift. Tauc's line is fitted where α is 100,000 to 400,000 per cm. The index is at 1550 nm, from that spectrum alone. The index leaves out the defects' absorption, below the Tauc gap or under 0.25 eV in r²SCAN. A nearly gapless cell's index can be a fifth from the others'.", "check_against_measurements": {"summary": "Against measurements on chalcogenide films and glasses, this method's mean error, and its root-mean-square error in a change, were: density 3% low and 4% (32 cases, and 1 with no value); Young's modulus 14% low and 20% (32 cases); index 7% high and 11% (18 cases); dielectric constant κ 4% high and 24% (8 cases, and 2 with no value); Tauc gap 22% low and 29% (27 cases). Over amorphous materials of all sorts, they were 1% high and 2% for 50 bond lengths, and 1% high and 13% for 53 coordination numbers. Between like materials the Tauc gap did no better than predicting no change. There were too few cases to judge dielectric constant κ. No formation energy or thermal conductivity was compared.", "properties": {"density": {"bar": "met", "least_change_taken_as_resolved": "10%"}, "Young's modulus": {"bar": "missed, with an error in a change of 20%, against a bar of 13% and 44% for predicting no change", "least_change_taken_as_resolved": "22%"}, "refractive index": {"bar": "missed, with an error in a change of 11%, against a bar of 3.5% and 22% for predicting no change", "least_change_taken_as_resolved": "13%"}, "mean bond length": {"bar": "missed, with an error in a change of 2.7% among films, against a bar of 2% and 22% for predicting no change", "least_change_taken_as_resolved": "4%"}, "mean coordination number": {"bar": "missed, with an error in a change of 13% (15% among films), against a bar of 10% and 69% for predicting no change", "least_change_taken_as_resolved": "17%"}}, "failed": {"Tauc gap, between like materials": "an error in a change of 29%, against a bar of 9% and 24% for predicting no change"}}, "atoms_in_the_cell": {"Ga": 26, "Ge": 29, "Se": 34, "Te": 14}, "density_g_per_cm3": 4.939, "youngs_modulus_gpa": 36.141, "mean_coordination": 3.32, "mean_bond_length_angstrom": 2.518, "formation_energy_ev_per_atom": -0.257, "bulk_modulus_gpa": 29.823, "shear_modulus_gpa": 13.922, "failures": [], "structure_from_the_learned_potential": {"cubic_cell_side_angstrom": 14.145, "positions_angstrom": {"Ga": [[1.794, 8.716, 0.663], [5.726, 8.872, 10.77], [6.708, 13.689, 11.4], [3.783, 13.042, 0.339], [8.26, 9.632, 5.167], [7.573, 6.014, 6.19], [8.516, 6.133, 14.084], [11.322, 11.359, 6.077], [1.765, 3.434, 0.188], [6.55, 9.417, 1.119], [10.529, 3.0, 11.957], [6.877, 3.303, 11.841], [12.388, 10.976, 9.806], [4.648, 6.38, 13.614], [11.333, 5.085, 7.967], [14.028, 7.969, 11.379], [1.911, 1.215, 2.931], [7.099, 13.859, 2.877], [11.572, 4.567, 1.45], [8.227, 5.745, 9.906], [12.224, 2.971, 4.192], [9.739, 11.659, 2.447], [11.622, 8.616, 0.248], [8.546, 3.376, 3.996], [6.373, 11.871, 8.196], [0.92, 11.925, 11.999]], "Ge": [[4.659, 4.322, 2.896], [2.524, 9.785, 6.129], [14.133, 2.323, 8.561], [3.753, 1.046, 10.051], [3.597, 9.654, 9.778], [10.986, 0.172, 8.736], [12.575, 1.067, 7.147], [0.269, 0.208, 5.627], [11.361, 3.09, 6.508], [4.828, 12.909, 2.585], [8.497, 10.76, 11.795], [8.157, 13.571, 5.19], [8.795, 0.497, 7.416], [10.346, 9.084, 12.26], [1.136, 4.824, 2.22], [13.872, 5.532, 10.868], [2.614, 4.378, 8.093], [4.567, 8.78, 4.891], [4.055, 6.59, 3.969], [0.287, 3.684, 12.404], [1.314, 9.9, 10.688], [0.296, 10.643, 3.217], [6.371, 10.052, 12.862], [13.999, 1.663, 10.935], [11.649, 0.709, 11.17], [3.885, 5.735, 6.436], [2.003, 7.172, 2.672], [5.326, 5.146, 11.642], [0.29, 4.803, 8.618]], "Se": [[1.692, 0.108, 11.319], [8.659, 7.285, 11.956], [4.091, 4.2, 0.452], [12.41, 3.208, 13.797], [13.789, 7.699, 13.852], [6.567, 8.305, 6.289], [13.239, 6.335, 7.282], [9.309, 6.552, 7.946], [11.747, 8.67, 10.348], [10.394, 6.731, 1.362], [6.461, 6.91, 1.098], [5.022, 12.06, 12.359], [8.962, 13.078, 11.781], [2.043, 1.015, 0.563], [10.622, 11.92, 8.397], [13.594, 1.038, 3.411], [10.384, 12.95, 4.48], [11.517, 4.94, 10.514], [10.386, 2.637, 2.572], [6.745, 0.083, 8.774], [8.462, 9.564, 2.683], [3.228, 8.134, 12.993], [8.599, 13.275, 1.154], [8.717, 5.721, 4.166], [5.895, 6.571, 9.787], [8.943, 2.752, 6.426], [3.132, 13.662, 4.128], [6.899, 11.61, 5.78], [5.62, 1.359, 12.428], [2.451, 3.481, 3.856], [5.884, 4.503, 6.851], [0.283, 10.718, 8.684], [13.09, 5.103, 3.284], [8.43, 3.349, 10.013]], "Te": [[7.767, 9.935, 9.335], [6.311, 2.163, 3.487], [0.56, 8.273, 4.566], [12.391, 12.299, 12.09], [8.519, 3.54, 13.884], [1.57, 11.518, 0.388], [2.832, 7.816, 7.965], [2.404, 1.804, 7.548], [10.668, 8.942, 5.663], [3.208, 3.833, 10.691], [3.8, 11.844, 8.347], [4.485, 10.226, 2.591], [13.824, 11.734, 5.595], [12.096, 10.804, 1.629]]}}, "structure_relaxed_by_dft": {"cubic_cell_side_angstrom": 14.13, "positions_angstrom": {"Ga": [[1.796, 8.777, 0.634], [5.826, 8.744, 10.811], [6.689, 13.549, 11.376], [3.815, 13.574, 0.032], [8.242, 9.489, 5.308], [7.529, 5.904, 6.177], [8.51, 6.123, 13.863], [11.333, 11.334, 6.108], [1.679, 3.587, 0.283], [6.556, 9.444, 1.186], [10.497, 3.136, 11.563], [6.864, 3.238, 11.801], [12.479, 10.967, 9.736], [4.647, 6.275, 13.694], [11.248, 5.117, 7.972], [14.033, 7.971, 11.306], [1.857, 1.372, 3.073], [7.019, 13.772, 3.011], [11.62, 4.645, 1.408], [8.18, 5.803, 9.98], [12.193, 3.113, 4.22], [9.66, 11.444, 2.566], [11.667, 8.55, 0.26], [8.517, 3.299, 3.832], [6.434, 11.754, 8.196], [0.996, 11.762, 12.158]], "Ge": [[4.691, 4.218, 3.167], [2.454, 9.743, 6.213], [14.022, 2.344, 8.591], [3.58, 1.032, 10.105], [3.691, 9.547, 9.777], [10.904, 0.276, 8.893], [12.41, 1.113, 7.197], [0.163, 0.214, 5.807], [11.248, 3.149, 6.498], [4.697, 13.113, 2.531], [8.646, 10.713, 11.781], [8.178, 13.538, 5.242], [8.791, 0.466, 7.453], [10.872, 9.68, 12.328], [1.123, 5.006, 2.258], [13.94, 5.531, 10.8], [2.629, 4.274, 7.942], [4.567, 8.896, 4.912], [4.161, 6.752, 3.824], [0.253, 3.723, 12.427], [1.417, 9.851, 10.682], [0.316, 10.563, 3.232], [6.542, 9.963, 12.853], [13.818, 1.722, 10.983], [11.459, 0.813, 11.36], [3.854, 5.759, 6.287], [2.035, 7.319, 2.692], [5.285, 5.081, 11.657], [0.31, 4.776, 8.536]], "Se": [[1.471, 0.057, 11.292], [8.833, 7.253, 11.82], [4.066, 4.147, 0.616], [12.366, 3.266, 13.751], [13.815, 7.651, 13.806], [6.507, 8.181, 6.388], [13.197, 6.27, 7.184], [9.217, 6.534, 7.93], [11.759, 8.689, 10.292], [10.331, 6.735, 1.282], [6.508, 6.876, 1.059], [5.155, 11.826, 12.123], [8.961, 13.059, 11.763], [1.712, 1.221, 0.722], [10.675, 11.962, 8.414], [13.562, 1.132, 3.635], [10.392, 12.886, 4.48], [11.52, 5.151, 10.464], [10.495, 2.682, 2.523], [6.706, 0.002, 8.717], [8.433, 9.344, 2.83], [3.186, 7.971, 12.971], [8.4, 12.891, 1.222], [8.69, 5.645, 4.154], [5.826, 6.493, 9.758], [8.827, 2.698, 6.311], [3.134, 13.847, 4.259], [6.927, 11.521, 5.786], [5.55, 1.285, 12.322], [2.266, 3.651, 3.986], [5.788, 4.406, 6.753], [0.427, 10.749, 8.674], [13.039, 5.248, 3.301], [8.353, 3.385, 9.897]], "Te": [[7.856, 9.84, 9.361], [6.68, 2.166, 2.423], [0.486, 8.243, 4.626], [12.392, 11.956, 12.203], [8.718, 3.514, 13.644], [1.753, 11.504, 0.486], [2.769, 7.715, 7.986], [2.285, 1.672, 7.511], [10.713, 8.898, 5.742], [3.165, 3.835, 10.617], [3.848, 11.708, 8.288], [4.499, 10.38, 2.627], [13.838, 11.721, 5.6], [12.063, 10.693, 1.756]]}}, "run_times": ["melt and quench on a learned NEP in LAMMPS, and an anneal on PET-MAD-S 1.6, 6 runs (97 to 103 atoms): 1,043 to 1,399 s each on 4 vCPUs (AMD EPYC, Intel Xeon).", "r²SCAN+rVV10 relaxation in VASP, 6 runs (97 to 103 atoms): 397 to 1,332 s each on 16 vCPUs (AMD EPYC, Intel Xeon).", "r²SCAN response to a field in VASP, 4 runs (97 to 103 atoms): 1,297 to 2,979 s each on 16 vCPUs (AMD EPYC, Intel Xeon).", "r²SCAN+rVV10 force constants in VASP, 4 runs (97 to 103 atoms): 366 to 672 s each on 16 vCPUs (AMD EPYC, Intel Xeon).", "r²SCAN+rVV10 elastic constants in VASP, 6 runs (97 to 103 atoms): 656 to 1,108 s each on 16 vCPUs (AMD EPYC, Intel Xeon).", "HSE06 levels in VASP, 4 runs (97 to 103 atoms): 188 to 264 s each on 16 vCPUs (AMD EPYC).", "r²SCAN optical spectrum in VASP, 4 runs (97 to 103 atoms): 385 to 535 s each on 16 vCPUs (AMD EPYC, Intel Xeon)."]}